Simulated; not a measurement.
{"formula": "LiSiON", "space_group": "Pca2_1", "property": "spontaneous polarisation and its reversal", "method": {"name": "r²SCAN, by the Berry phase along a path from a relaxed non-polar structure, at 0 K", "program": "The DFT code, with our own scripts for that structure, the path, the branch and the barrier", "known_error": "No measurement tests this route's polarisation, but those of 22 ferroelectric phases were typically 28% from the measured ones in our tests."}, "notes": ["The polarisation by this route is the change from the reference, a non-polar structure halfway to the reversed crystal, on the one branch that the Berry phase follows over 7 points of a path from there to the crystal, which are interpolated and not relaxed. It is the charge that this route carries, and one that moves other atoms, or turns whole molecules, can give another size or the opposite sign.", "The reference was relaxed with its symmetry held, and is given with its own axes, origin and order of sites.", "The shifts of the crystal's sites run from the reference to the crystal, and are measured from the mean of the O atoms.", "The reference is the top of the path. Another route could be easier.", "The ideal field comes from the path's steepest slope of the energy against the polarisation, with the whole crystal turning over at once. Real crystals switch at far lower fields, by moving the walls between domains, if they don't break down first.", "Of five far references that were found, DFT was given only the two that a learned potential, PET-OMat, chose after relaxing each itself. No value here is the potential's.", "References were sought only in the crystal's primitive cell. An antipolar order that needs a larger cell wasn't tried, and could lie far lower, even below the crystal.", "The remaining notes are on the crystal's structure and ground state.", "The gap in r²SCAN is typically 20 to 30% too narrow, by our tests."], "caution": "Some of these results are doubtful; see the notes after them.", "structure": {"cell": {"a": 5.186, "b": 6.348, "c": 4.747}, "sites": [["Li", "4a", 0.0979, 0.1132, 0], ["Si", "4a", 0.0809, 0.6207, 0.0132], ["O", "4a", 0.0397, 0.1555, 0.5942], ["N", "4a", 0.1088, 0.5855, 0.6493]], "relaxed_in": "r²SCAN", "starting_structure": "a calculated one from the Materials Project"}, "values": {"spontaneous_polarisation_μC_per_cm2": null, "switching_barrier_upper_bound_meV_per_atom": 185, "polar_well_depth_upper_bound_meV_per_atom": 185, "ideal_switching_field_upper_bound_MV_per_cm": 56.9, "polarisation_by_this_route_μC_per_cm2": 113, "its_components_along_the_axes_μC_per_cm2": {"c": -113}, "quanta_between_branches_μC_per_cm2": {"c": 48.7}, "shifts_along_the_polarisation_Å": {"Li": 0.45, "Si": 0.38, "O": 0.0, "N": -0.26}, "reference_band_gap_eV": 5.39, "reference_energy_above_the_crystal_meV_per_atom": 185, "reference_structure": {"space_group": "Pbcm", "cell": {"a": 6.794, "b": 5.404, "c": 3.953}, "sites": [["Li", "4d", 0.1096, 0.0935, 0.25], ["Si", "4d", 0.3743, 0.5723, 0.25], ["O", "4d", 0.1561, 0.4577, 0.25], ["N", "4d", 0.4077, 0.8963, 0.25]]}}, "ground_state": {"method": "r²SCAN", "program": "dft", "energy_above_hull_meV_per_atom": 0, "magnetic_order": "none"}, "notes_on_the_results": {"notes": ["The polarisation is given as this route's and not as the crystal's, since the route breaks covalent bonds of N and Si, and so doesn't show that a field could reverse the crystal.", "The path has a gap at every point that was calculated.", "Another reference, in space group P4/nmm, lies 364 meV per atom above the crystal. Its unrelaxed path's barrier is 379 meV per atom. It gives the same polarisation.", "The search went on to far references, which take a large shear, or a shift of over 1.2 Å for some atom or 0.56 Å as a root mean square. Their paths' values are printed only for comparison, since a real crystal may well not switch by so long a route.", "A far one, in space group Pmma, lies 460 meV per atom above the crystal. Its unrelaxed path's barrier is 460 meV per atom, and it carries 113 μC/cm².", "A far one, in space group P222_1, lies 201 meV per atom above the crystal. Its unrelaxed path's barrier is 2202 meV per atom, and it carries 130 μC/cm²."]}, "run_times": {"this_property": ["r²SCAN relaxation, 8 runs (16 atoms): from 9 s (72 k-points, 2 steps) to 23 s (54 k-points, 11 steps) on 4 vCPUs (AMD EPYC), summing to 2.1 min.", "r²SCAN single point, 6 runs: from 6 s (8 atoms, 588 k-points) to 14 s (16 atoms, 252 k-points) on 4 vCPUs (AMD EPYC), summing to 62 s.", "r²SCAN single point with band energies, 2 runs (16 atoms, 72 k-points): 7 s (bands at 112 k-points) and 9 s (bands at 106 k-points) on 16 vCPUs (AMD EPYC).", "r²SCAN single point with band energies, 9 runs: from 4 s (8 atoms, 128 k-points, bands at 5 k-points) to 9 s (16 atoms, 72 k-points, bands at 26 k-points) on 4 vCPUs (AMD EPYC), summing to 60 s.", "r²SCAN single point with Berry-phase polarisation, 35 runs (16 atoms): from 11 s (196 k-points) to 38 s (150 k-points) on 4 vCPUs (AMD EPYC), summing to 16 min.", "The learned potential PET-OMat, screening of polarisation-switching paths (16 atoms, 5 paths): 24 s on 4 vCPUs (AMD EPYC).", "Together these used 86 vCPU-minutes."]}}